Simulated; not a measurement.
{"formula": "CuB2O4", "space_group": "I-42d", "property": "relaxed structure and ground state", "method": {"name": "r²SCAN0", "program": "dft", "in_general": "The crystal is relaxed with density functional theory in a plane-wave PAW code, using r²SCAN0, a hybrid of r²SCAN with a quarter of exact exchange, with spin. DFT starts from a learned potential's guess (PET-MAD or PET-OMat) where that lies near the starting structure, and from the starting structure too where the guess goes far. A few collinear magnetic orders are tried wherever a moment survives, and the relaxation keeps the starting symmetry unless such an order lowers it. All this is at 0 K, for perfectly ordered crystals, without zero-point energy, spin–orbit coupling, a Hubbard U or long-range dispersion forces. Here r²SCAN relaxes each crystal first and searches its magnetic orders. r²SCAN0 then relaxes it again on a coarser k-mesh, and its energy is corrected to the usual mesh by the change that r²SCAN shows between the two. In HSE06, where we tested it, that leaves an error of about 2 meV per atom in an insulator, and up to 20 in a metal. Where both functionals give a crystal no moments and a gap of over 0.15 eV, and r²SCAN shows that the coarser mesh displaces its structure, that is corrected in the same way."}, "values": {"volume_Å3_per_atom": 8.7, "density_g_per_cm3": 4.07, "formation_energy_eV_per_atom": -2.232, "band_gap_eV": 5.38, "least_direct_gap_eV": 5.39, "magnetic_order": "ferrimagnetic", "net_spin_moment_μB_per_formula_unit": 0.67, "largest_atomic_spin_moment_μB": 0.8}, "structure": {"cell": {"a": 11.425, "c": 5.596}, "sites": [["Cu", "4a", 0, 0, 0], ["Cu", "8d", 0.4184, 0.25, 0.125], ["B", "8d", 0.9997, 0.25, 0.125], ["B", "16e", 0.1479, 0.6851, 0.447], ["O", "8d", 0.2528, 0.25, 0.125], ["O", "8d", 0.5839, 0.25, 0.125], ["O", "16e", 0.0692, 0.6587, 0.2457], ["O", "16e", 0.0742, 0.1881, 0.2977]], "relaxed_in": "r²SCAN0", "starting_structure": "a measured one from the Crystallography Open Database", "before_relaxation": {"space_group": "I-42d", "cell": {"a": 11.484, "c": 5.62}, "sites": [["Cu", "4a", 0, 0, 0], ["Cu", "8d", 0.4185, 0.25, 0.125], ["B", "8d", 0.9989, 0.25, 0.125], ["B", "16e", 0.1484, 0.6838, 0.4492], ["O", "8d", 0.2528, 0.25, 0.125], ["O", "8d", 0.5827, 0.25, 0.125], ["O", "16e", 0.0708, 0.659, 0.2481], ["O", "16e", 0.0745, 0.189, 0.2956]]}}, "measured": ["Measured at an unlisted temperature: a = 11.484 Å and c = 5.620 Å (Martinez-Ripoll et al., Acta Crystallographica B, 1971; COD 9013890). The relaxed volume is 1.4% smaller. In the measured cell, the relaxed fractional coordinates put every atom within 0.03 Å of its measured place."], "notes_on_the_results": {"notes": ["Relaxed CuB₂O₄: space group I-42d, 42 atoms in the primitive cell, 8.70 Å³ per atom, 4.07 g/cm³", "Neighbours: Cu1 has 4 O at 1.98 Å [CuO₄ square]. Cu2 has 4 O (2 at 1.89 and 2 at 1.97 Å) [CuO₄ square]. B1 and B2 have 4 O at 1.44 to 1.47 Å. O1, O2, O3 and O4 have 2 B at 1.44 to 1.47 Å (114 to 122° apart) and 1 Cu at 1.89 to 1.98 Å. The shortest Cu–Cu distance is 3.66 Å.", "Formation energy: −2.232 eV per atom, from fcc Cu (space group Fm-3m), α-rhombohedral B (space group R-3m) and O₂ molecules.", "Magnetism: undecided, since a doubled cell would be over our limit of 80 atoms, and so no order that alternates from cell to cell was tried. The results here are for the lowest order that was found without doubling the cell, which is ferrimagnetic, with a net moment of 0.67 μB per formula unit (μ₀M = 0.128 T). There too, the lowest states are too close to rank with confidence. That doubt is from r²SCAN's search. Spins are opposed in half of the Cu1–Cu2 pairs at 3.66 Å and in none of the Cu2–Cu2 pairs at 4.47 Å. The moments within atomic spheres, whose radii are about 0.4 of each atom's shortest bond and so grow with it, are Cu1 ±0.80, Cu2 0.80, O1 0.04, O2 0.04, O3 ±0.05, O4 0.05 μB. r²SCAN searched the magnetic orders from 11 collinear starts, and its best with opposed spins was then relaxed in r²SCAN0, as were parallel spins. In r²SCAN0 it lies 0.7 meV per Cu below them, which is too little to rank them. In r²SCAN itself, the best order with opposed spins lies 3.8 meV per Cu below parallel spins.", "r²SCAN had relaxed the crystal to 8.83 Å³ per atom.", "Band gap (r²SCAN0): 5.38 eV, from the top of the valence bands at a point near k = (1, 0, 0.21) in the majority spin to the bottom of the conduction bands at the zone-boundary point k = (0.5, 0.5, 0) in the other. The least direct gap within one spin is 5.39 eV, at a point near k = (1, 0, 0.21). On this structure r²SCAN's gap is 1.46 eV, and its least direct gap within one spin is 1.47 eV. Here k is in the reciprocal axes of the conventional cell."]}, "run_times": {"this_calculation": ["The learned potential PET-MAD, first guess at the structure, which DFT may not use (42 atoms): 10 s on 4 vCPUs (AMD EPYC).", "r²SCAN single point, 8 runs (42 atoms, 24 k-points): from 12 s (light settings) to 32 s (spin-polarised) on 4 vCPUs (Intel Xeon), summing to 3.0 min.", "r²SCAN single point, 11 runs (42 atoms, spin-polarised): from 9 s (24 k-points, light settings) to 62 s (160 k-points) on 16 vCPUs, summing to 4.9 min.", "r²SCAN relaxation (42 atoms, 45 k-points, spin-polarised, 5 steps): 31 s on 16 vCPUs (Intel Xeon).", "r²SCAN0 single point, 2 runs (42 atoms, 24 k-points, spin-polarised): 62 s to 1.8 min each on 32 vCPUs.", "PBEsol+U single point, 4 runs (42 atoms, 3×3×3 k-mesh, spin-polarised): 20 to 32 s each on 4 vCPUs, summing to 1.7 min.", "PBEsol+U search for the lowest filling of the orbitals, 2 runs (42 atoms, 3×3×3 k-mesh, spin-polarised, light settings): 51 s to 2.3 min each on 4 vCPUs (Intel Xeon).", "r²SCAN0 single point, 2 runs (42 atoms, 24 k-points, spin-polarised): 2.8 to 3.0 min each on 32 vCPUs (AMD EPYC).", "r²SCAN0 relaxation, 2 runs (42 atoms, 24 k-points, spin-polarised, 5 steps): 2.6 to 4.4 min each on 32 vCPUs (AMD EPYC).", "r²SCAN single point with band energies, 2 runs (42 atoms, 160 k-points, spin-polarised): 37 s (bands at 12 k-points) and 41 s (bands at 37 k-points) on 16 vCPUs (AMD EPYC).", "r²SCAN0 single point with band energies (42 atoms, 24 k-points, bands at 3 k-points, spin-polarised): 2.4 min on 16 vCPUs (AMD EPYC).", "Together these used 11 vCPU-hours."]}}